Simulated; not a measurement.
{"formula": "Mg3PuZr2N6", "space_group": "C2/m", "property": "band gap", "method": {"name": "HSE06, without phonons or spin–orbit coupling", "program": "dft", "known_error": "We have no test on such magnets, and in our tests on four magnetic dioxides of actinides HSE06 missed the measured gap by 0.3 eV on average."}, "notes": ["The least direct gap is taken within one spin.", "Spin–orbit coupling, which is left out, splits a partly filled f shell, and may change this gap markedly.", "Coordinates of k are in the reciprocal axes of the conventional cell.", "The remaining notes are on the crystal's structure and ground state.", "A partly filled 5f shell has several states in r²SCAN, and a calculation can end in one that is up to 0.1 eV per atom above the lowest, with another gap and another ranking of the magnetic orders.", "r²SCAN puts the filled 5f levels of plutonium too high and the empty ones too low, so the real gap may be much wider than r²SCAN's.", "r²SCAN can choose the wrong magnetic order, or give one to a crystal that really has none."], "caution": "The crystal's structure or ground state is in some doubt; see the notes after the results.", "structure": {"cell": {"a": 14.077, "b": 3.259, "c": 6.398, "beta": 101.1}, "sites": [["Mg", "2a", 0, 0, 0], ["Mg", "4i", 0.3286, 0, 0.6646], ["Pu", "2c", 0, 0, 0.5], ["Zr", "4i", 0.3315, 0, 0.1606], ["N", "4i", 0.1678, 0, 0.5969], ["N", "4i", 0.171, 0, 0.0799], ["N", "4i", 0.4942, 0, 0.2443]], "relaxed_in": "r²SCAN", "starting_structure": "a calculated one from the Alexandria database"}, "values": {"band_gap_eV": 1.75, "gap_type": "indirect", "valence_top_at": "zone-boundary point k = (0.5, 0.5, 0)", "conduction_bottom_at": "zone-boundary point k = (1, 0, 0)", "least_direct_gap_eV": 1.81, "least_direct_gap_at": "zone-boundary point k = (0.5, 0.5, 0)", "band_gap_with_spin_orbit_eV": null}, "ground_state": {"method": "r²SCAN", "program": "dft", "energy_above_hull_meV_per_atom": 29, "band_gap_eV": 0.69, "band_gap_with_spin_orbit_eV": 0.63, "magnetic_order": "ferromagnetic"}, "notes_on_the_results": {"notes": ["Both edges belong to the majority spin.", "HSE06 with spin–orbit coupling isn't set up here for magnets. The change that the coupling makes in r²SCAN would leave a gap of 1.68 eV, but what it does to this partly filled shell there needn't hold in HSE06.", "The remaining notes are on the crystal's structure and ground state.", "The ground state's moments on plutonium are the spins alone, without the orbital moments that spin–orbit coupling brings. The real moments on plutonium, and their order, may be quite different, or they may vanish."]}, "run_times": {"this_property": ["HSE06 single point with band energies, 2 runs (12 atoms, 64 k-points, bands at 7 k-points, spin-polarised): 7.6 to 8.3 min each on 16 vCPUs (Intel Xeon).", "PBEsol+U single point, 2 runs (12 atoms, 25 k-points, spin-polarised): 7 to 9 s each on 4 vCPUs (Intel Xeon).", "PBEsol+U search for the lowest filling of the orbitals (12 atoms, 25 k-points, spin-polarised, light settings): 82 s on 4 vCPUs (Intel Xeon).", "Together these used 4.4 vCPU-hours."]}}